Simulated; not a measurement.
{"formula": "Sc2Rh5B2As", "space_group": "P4/mbm", "property": "Bader charges", "method": {"name": "r²SCAN, with Bader's analysis of the density", "program": "our DFT code", "known_error": "In our tests on over 100 crystals, our DFT code's and VASP's mean charges of an element differed by 0.01 e in the median, and by about 0.3 e at most, in perchlorates, where our DFT code's match a calculation with all the electrons."}, "notes": ["A Bader charge is not an oxidation state: in a salt it's usually smaller, and in an alloy it also counts how the atoms share the space.", "Our own script averages the atoms' charges, and gives any maximum of the density on a bond between two like atoms of a non-metal or metalloid to those atoms.", "Electrons between the atoms, as in an electride, count as an atom's unless the density has a maximum there."], "values": {"mean_charges_e": {"Sc": 1.65, "Rh": -0.56, "B": -0.17, "As": -0.19}, "mean_basin_volumes_Å3": {"Sc": 9.8, "Rh": 16.4, "B": 7.8, "As": 15.6}}, "structure": {"cell": {"a": 9.124, "c": 3.184}, "sites": [["Sc", "4g", 0.174, 0.674, 0], ["Rh", "2c", 0, 0.5, 0.5], ["Rh", "8j", 0.0724, 0.2161, 0.5], ["B", "4g", 0.3764, 0.8764, 0], ["As", "2a", 0, 0, 0]], "relaxed_in": "r²SCAN", "starting_structure": "a calculated one from the Alexandria database"}, "ground_state": {"method": "r²SCAN", "program": "our DFT code", "energy_above_hull_meV_per_atom": 0, "magnetic_order": "none"}, "run_times": {"this_property": ["Our DFT code, r²SCAN single point with Bader charges (20 atoms, 324 k-points): 20 s on 16 vCPUs (AMD EPYC)."]}}